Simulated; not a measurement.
{"film": "amorphous In–Zn oxide (In:Zn = 1:3)", "defect": "a proton", "series": "Protons in whole cells of amorphous In–Ga–Zn oxides, from film to film", "method": "Plane-wave PAW DFT in our DFT code, at the one k-point (¼, ¼, ¼) and at the film's own fixed lattice. r²SCAN found the structures, with the middle of a smooth cutoff at 330 eV in the searches and then at 540 eV. HSE06, DD-PBE0 and HISS are single points at those structures, at 510 eV. DD-PBE0 has 1/ε∞ = 0.252 of exact exchange, by the film's calculated ε∞, and HISS is a double range-separated hybrid. An even number of electrons was relaxed without spin, and then tested for a lower magnetic state in r²SCAN, but not in the hybrids. \"HSE06, relaxed\" has each structure converged again in HSE06. The search alone was at the k-point (½, ½, ½). A site is named by the metals about its O in the perfect film. The proton was relaxed from three starts on every O, and from more on the lower ones, with no anneal of the film. The hydride was relaxed in holes throughout the cell, and again about the lowest. A minimum or a hop wasn't kept if its atoms that move over 0.5 Å are 20 or more, and form a chain across the cell, and so join their own images. A glass can relax for good when it's disturbed. So at low or limiting minima the defect was undone and the film relaxed, and any gain of over 0.05 eV was added back there, and at each minimum that is nearer to that film than to the first. That test can miss a gain, so a low site may still owe some of its depth to one. It can also find a gain that a form hadn't taken, which puts that form too high. At −1, H was also searched throughout the cell as a hydroxyl beside two electrons that metals trap, mostly by drawing two metals together as the O between them made way. That search was at (¼, ¼, ¼), and passed over any form whose undoing left the glass itself lower. Each such form has its own correction for images. It had no hops, so how fast it arises is unknown. Hops between those minima were then tried in rounds, the likeliest to carry the flow first, by nudged elastic bands or from guessed saddles, and each saddle was converged and relaxed down both sides. It gets the lesser of their gains, and lies no lower than either. A converged elastic band also joins its own ends, at its top, and a low one that failed to was run longer, with twice the images. A band can step over a narrow saddle or a gain, or pass through a minimum or a hop that spans the cell, and so may join its ends too low. The search paired only minima whose O lie within 3.5 Å in the perfect film, and tried at most two hops between two O. But the film can shift two O together, so a last stage also allowed pairs whose O lie further apart, and any hop that was guessed to be low. It tried those that were likely to lower the way across, in up to six rounds. The long-range barrier is the top of the lowest way that was found from a site to its own periodic image, over the cell's lowest site, without the zero-point energy. The diffusivity D is that of one defect in equilibrium on the whole periodic network, as the mean of three axes. The search aims at the lowest way in any direction, so D is often that of one channel, which repeats from cell to cell. Rates are from harmonic transition-state theory with quantum modes and no thermal expansion, times Skodje and Truhlar's tunnelling factor for a parabolic barrier. A prefactor is one saddle's rate divided by exp(−barrier/kT), so it includes the zero-point energy, which the barrier leaves out. Every method's rate has r²SCAN's prefactor, in which any other mode within 15 cm⁻¹ of zero counts as 15. The modes are the whole cell's, at the search's settings. A site's share of the time includes its vibrations' free energy, and a rate from the lowest site counts only for that site's share. Only the sites and saddles that matter most were converged at 540 eV, and have their own hybrids and modes. The rest keep the search's energies, moved as those moved on average, though a hybrid can reorder them by a few tenths of an eV. A linear fit of ours, of the hybrids' energies to interatomic distances, then picked any further minima of charge +1 that a hybrid might put under the lowest, and up to three of those were converged too. One was passed over if it lay in another relaxed film, or if its own or a neighbour's undoing showed a gain in r²SCAN, or by that fit one of over half its depth in a hybrid. No value is the fit's. It also picked saddles to converge, where their assumed heights made a hybrid's way across seem too low or too high. A step's free energy is never taken as lower than that of either end. Where unconverged minima more than halved D in that way, the weightiest were converged too. A missed hop would make D too low, and a missed deeper site too high. A real film also has rarer and deeper sites than one cell, and other defects that trap, so fewer defects should move more slowly there. A formation energy has the Fermi level at the same method's conduction edge, with the atoms at rest, counts O from ½O₂ and H from ½H₂, and has Kumagai and Oba's correction for a charge's images, as the mean over the cell's converged structures at that charge. The level is the Fermi level at which the lowest forms that were found at the two charges tie, wherever they lie in the cell. It's counted from that edge, so one in the gap is negative. D at the edge is for the Fermi level at the conduction edge, if the proton freely becomes the cell's lowest hydride or, where that was searched, its lowest hydroxyl beside two trapped electrons, which are assumed not to move. It counts H's own three modes in each. A hydride can in fact hop, which may raise it by several decades where the (+1/−1) level is in the gap, while a lower form at −1 would lower it. In, Ga and Zn count as bonded to O within 2.65, 2.35 and 2.5 Å, and to H within 2.45, 2.2 and 2.25. A bond to O is broken or made if it passes that by 0.15 Å on both sides.", "film's_making": "The film is modelled by 7 cubic, periodic and stoichiometric cells of 153 atoms, with no surface and no hydrogen of their own. A learned potential cooled each from a melt, at 30 K/ps from 1,900 to 700 K, at no pressure. Most compositions were cooled more slowly, but those like this one then tend to crystallise. 3 more of this film's cells were dropped for beginning to crystallise. r²SCAN relaxed the cells to zero pressure, though a cube keeps a shear stress of about 1 GPa, and aged them: it put a vacancy (neutral, and +2) or a proton at each O, or a hydride beside each metal atom, relaxed, undid that and relaxed again, and kept any form that was over 0.04 eV lower with no O–O or metal–metal bond. A wider search can still find lower ones. A sputtered or ALD film isn't made so, and its structure may differ.", "known_errors": "In six cells of different compositions, r²SCAN's search went on with more starts at every O and about 70% more hops, but within its limits on which minima it pairs. That moved the barrier by at most 0.04 eV (3%), and D at 300 °C by at most 0.4 of a decade. An anneal by a learned potential, of 32 ps at up to 900 K, then led to a deeper site in two, by 0.12 and 0.18 eV (9 and 15% of the barrier, and about a decade in D), or in all six, by up to 0.5, if changes that span the cell count. In 14 cells the lowest site and the two weightiest saddles were converged again in a cell eight times as large, in r²SCAN at the lower cutoff and with no new search. The heights of 27 saddles moved by 0.12 eV (root mean square; 9% of the mean barrier), and by up to 0.3, while 1 didn't converge. None of those cells was of lowered density. Some of a site's depth in a hybrid may be a gain of the film's that r²SCAN lacks. The remaining tests were of single hops in such films. At the full cutoff and with opposite finite differences, 12 hops' r²SCAN prefactors moved by 0.08 of a decade (root mean square; 20%), but the harmonic approximation itself wasn't tested. At the same structures, 31 r²SCAN barriers differed in VASP by 0.05 eV (root mean square; 6%). Against the RPA at the same structures, 36 barriers of defects with H were on average 12% lower in r²SCAN, and 7 to 8% in HSE06 and DD-PBE0, while HISS's scattered by 12%. For 24 of bare vacancies, the root mean square difference was 5% in HSE06 and DD-PBE0, 10% in r²SCAN and 14% in HISS.", "lab_check": "For H⁺ in crystalline In₂O₃, HSE06's diffusivity at 450 °C was 6 times the measured one, within our bar of 30 times, but its activation energy was 44% (0.21 eV) too high, which misses our bar of 25%. In amorphous InGaZnO₄, HSE06's diffusivity (a geometric mean of eight cells) was off from four measured ones by a factor of 12 (from the logarithms' root mean square), within the bar of 30, being about 12 times too low at 100 °C and 19 times too high at 400. Its activation energy was 54% (0.44 eV) over the slope through those four, which misses the bar of 25%, and the other methods' were 46 to 68% over. The search was widened after the first comparison, in which HSE06 had a factor of 14 and 61%. The four are from one study, by way of a later paper's figure, of films rich in H whose ratio we took to be 1:1:1, and don't lie on one line: deuterium's slope up to 200 °C is 0.89 eV, and H's from 300 °C is 1.29. In crystalline ZnO, where we set no bar as measured slopes disagree, HSE06's diffusivity at 300 °C was about 85 times two measured ones, which traps may lower. Models of films' anneals and transistors' drift that were built on like calculations have missed their tests against measurements.", "cell": {"name": "cell 7", "atoms": "In18 Zn54 O81", "side_Å": 12.42, "film's_density_g/cm³": 6.03, "defects_per_cm³": "5e+20"}, "search": "372 relaxations and 375 tried hops (15 of them in the last stage) gave 375 minima and 298 saddles that were kept. Of those, 5 sites and 19 tops were converged at 540 eV and kept, which in r²SCAN at 300 °C have 99% of the defect's time and 45% of the resistance. The main ones are given.", "lowest_sites": [{"site": "O 120 (InZn2)", "hydrogen": [{"nearest_O_Å": 1.015, "next_O_Å": 1.47, "between_those_O_Å": 2.48, "nearest_O's_metals": "Zn at 1.99 Å (4 O), Zn at 2.12 Å (5 O), In at 2.18 Å (6 O)", "Bader_charge_e": 0.62}], "film's_change": {"furthest_move": "Zn by 0.71 Å", "move_over_0.5_Å": "1 Zn and 1 O", "bonds_broken": "1 Zn–O", "bonds_made": "1 In–O and 1 Zn–O"}, "over_the_lowest_eV": {"r²SCAN": 0.0, "HSE06": 0.0, "DD-PBE0": 0.0, "HISS": 0.0, "HSE06, relaxed": 0.0}, "share_of_the_defect's_time_in_r²SCAN": {"100 °C": "20%", "400 °C": "10%"}}, {"site": "O 120 (InZn2)", "hydrogen": [{"nearest_O_Å": 1.023, "next_O_Å": 1.46, "between_those_O_Å": 2.47, "nearest_O's_metals": "Zn at 2.02 Å (4 O), Zn at 2.11 Å (5 O), In at 2.16 Å (6 O)", "Bader_charge_e": 0.63}], "film's_change": {"furthest_move": "Zn by 0.35 Å"}, "over_the_lowest_eV": {"r²SCAN": 0.08, "HSE06": 0.13, "DD-PBE0": 0.13, "HISS": 0.22, "HSE06, relaxed": 0.12}, "share_of_the_defect's_time_in_r²SCAN": {"100 °C": "79%", "400 °C": "82%"}}], "lowest_way_across_in_r²SCAN": {"steps": 19, "sites": "O 85 (Zn4), O 123 (Zn4), O 105 (InZn3), O 110 (InZn3), O 120 (InZn2), O 148 (Zn4), O 137 (InZn3), O 148 (Zn4), O 84 (Zn3), O 85 (Zn4)"}, "limiting_steps": [{"step": "the proton moves to another O, with its O–H bond whole at the top", "top": "a saddle", "sites": ["Zn4", "Zn5"], "H_moves_Å": 2.67, "film's_change": {"furthest_move": "Zn by 1.08 Å", "move_over_0.5_Å": "1 Zn", "bonds_broken": "1 Zn–O", "bonds_made": "1 Zn–O"}, "hydrogen": [{"nearest_O_Å": 0.985, "next_O_Å": 1.67, "between_those_O_Å": 2.62, "nearest_O's_metals": "Zn at 2.02 Å (4 O), Zn at 2.05 Å (4 O), Zn at 2.11 Å (4 O)", "Bader_charge_e": 0.59}], "atoms_within_3.5_Å_of_the_moving_H_xyz": "H 0.00 0.00 0.00; O -0.26 -0.77 0.56; O -0.07 1.15 -1.22; Zn -0.81 1.79 0.66; Zn 0.74 -0.53 -2.04; Zn -1.77 -1.64 -0.63; Zn 1.34 -1.70 1.35; Zn 2.34 1.49 0.79; Zn -1.31 -1.38 2.21; O -0.31 -2.41 -1.66; O 0.76 2.69 1.12; O 2.38 -0.15 1.87; Zn -1.52 0.84 -2.58; O 2.61 -0.72 -1.80; O -0.42 0.93 3.15; O -2.84 -0.38 -1.74; O -2.67 1.90 0.75; Zn 1.06 2.71 -1.82", "imaginary_wavenumber_cm⁻¹": 53, "over_the_lowest_site_eV": {"r²SCAN": 1.31, "HSE06": 1.37, "DD-PBE0": 1.37, "HISS": 1.5, "HSE06, relaxed": 1.36}, "prefactor_from_r²SCAN's_lowest_site_THz": {"100 °C": 280.0, "200 °C": 270.0, "300 °C": 270.0, "400 °C": 270.0}, "share_of_the_network's_resistance_in_r²SCAN": {"100 °C": "29%", "400 °C": "14%"}}, {"step": "the proton moves to another O", "top": "a saddle", "sites": ["InZn3", "InZn3"], "H_moves_Å": 2.74, "film's_change": {"furthest_move": "Zn by 0.87 Å", "move_over_0.5_Å": "2 Zn and 1 O", "bonds_broken": "1 Zn–O", "bonds_made": "1 In–O and 2 Zn–O"}, "hydrogen": [{"nearest_O_Å": 1.199, "next_O_Å": 1.25, "between_those_O_Å": 2.44, "nearest_O's_metals": "Zn at 1.93 Å (4 O), Zn at 2.02 Å (4 O), In at 2.35 Å (6 O)", "Bader_charge_e": 0.59}], "atoms_within_3.5_Å_of_the_moving_H_xyz": "H 0.00 0.00 0.00; O 0.98 0.06 -0.69; O -1.02 -0.01 0.71; Zn -0.37 0.62 -1.95; Zn -0.03 -1.69 1.25; Zn 1.51 1.68 0.38; Zn -0.76 0.67 2.62; O 0.85 -2.77 -0.12; O 0.72 1.82 2.15; O 1.68 -1.08 2.24; O -1.57 2.16 -1.80; In 2.27 -1.72 -1.50; O -1.24 -1.00 -2.88; In -3.21 -0.21 1.16; O -1.83 -1.94 2.21", "imaginary_wavenumber_cm⁻¹": 936, "over_the_lowest_site_eV": {"r²SCAN": 1.44, "HSE06": 1.53, "DD-PBE0": 1.54, "HISS": 1.7, "HSE06, relaxed": 1.53}, "prefactor_from_r²SCAN's_lowest_site_THz": {"100 °C": 19000.0, "200 °C": 7700.0, "300 °C": 4600.0, "400 °C": 3300.0}, "share_of_the_network's_resistance_in_r²SCAN": {"100 °C": "8%", "400 °C": "5%"}}, {"step": "the proton moves to another O", "top": "a saddle", "sites": ["Zn3", "Zn4"], "H_moves_Å": 2.21, "film's_change": {"furthest_move": "O by 0.86 Å", "move_over_0.5_Å": "1 O"}, "hydrogen": [{"nearest_O_Å": 1.199, "next_O_Å": 1.28, "between_those_O_Å": 2.4, "nearest_O's_metals": "Zn at 1.95 Å (4 O), Zn at 1.96 Å (4 O), Zn at 2.08 Å (4 O)", "Bader_charge_e": 0.6}], "atoms_within_3.5_Å_of_the_moving_H_xyz": "H 0.00 0.00 0.00; O 0.69 -0.50 -0.85; O -0.28 0.95 0.81; Zn 1.72 0.76 0.44; Zn -0.67 0.17 -2.09; Zn -0.77 2.61 -0.12; Zn -0.83 0.57 2.62; O -0.37 2.11 -1.99; O -2.49 -0.35 -1.72; Zn 1.82 -1.92 -1.58; O 2.86 -0.52 1.30; O 2.19 2.41 -0.34; Zn -2.50 -2.18 -1.00; Zn 1.50 2.30 -2.16", "imaginary_wavenumber_cm⁻¹": 1138, "over_the_lowest_site_eV": {"r²SCAN": 1.3, "HSE06": 1.33, "DD-PBE0": 1.34, "HISS": 1.49, "HSE06, relaxed": 1.33}, "prefactor_from_r²SCAN's_lowest_site_THz": {"100 °C": 7500.0, "200 °C": 2600.0, "300 °C": 1500.0, "400 °C": 1000.0}, "share_of_the_network's_resistance_in_r²SCAN": {"100 °C": "2%", "400 °C": "6%"}, "sets_the_barrier_in": ["r²SCAN", "HSE06", "DD-PBE0"]}, {"step": "the proton moves to another O", "top": "a saddle", "sites": ["InZn3", "InZn2"], "H_moves_Å": 3.37, "film's_change": {"furthest_move": "Zn by 0.55 Å", "move_over_0.5_Å": "1 Zn", "bonds_made": "2 Zn–O"}, "hydrogen": [{"nearest_O_Å": 1.186, "next_O_Å": 1.25, "between_those_O_Å": 2.43, "nearest_O's_metals": "Zn at 2.04 Å (4 O), In at 2.12 Å (5 O), Zn at 2.35 Å (4 O)", "Bader_charge_e": 0.6}], "atoms_within_3.5_Å_of_the_moving_H_xyz": "H 0.00 0.00 0.00; O 0.99 0.07 -0.65; O -1.14 0.00 0.53; Zn -0.99 1.24 -1.17; In 1.39 -1.94 -0.13; O 0.47 -2.06 1.76; O -1.34 -0.05 -2.42; O -0.68 2.69 -0.04; O 0.54 1.30 2.49; Zn -0.23 -0.59 2.81; Zn -2.83 -0.74 0.16; In -1.48 1.72 1.87; Zn 1.29 2.72 -0.10; Zn 1.89 0.88 -2.29; Zn -1.14 -2.17 -1.94; Zn 2.43 1.02 2.18", "imaginary_wavenumber_cm⁻¹": 845, "over_the_lowest_site_eV": {"r²SCAN": 1.36, "HSE06": 1.33, "DD-PBE0": 1.34, "HISS": 1.48, "HSE06, relaxed": 1.32}, "prefactor_from_r²SCAN's_lowest_site_THz": {"100 °C": 7000.0, "200 °C": 3100.0, "300 °C": 1900.0, "400 °C": 1400.0}, "share_of_the_network's_resistance_in_r²SCAN": {"100 °C": "2%", "400 °C": "3%"}, "sets_the_barrier_in": ["HISS", "HSE06, relaxed"]}], "long-range_barrier_eV": {"r²SCAN": 1.3, "HSE06": 1.33, "DD-PBE0": 1.33, "HISS": 1.48, "HSE06, relaxed": 1.32}, "its_range_across_methods": {"eV": 0.19, "percent_of_their_mean": 14}, "that_barrier_plus_the_lowest_site's_formation_energy_eV": {"r²SCAN": -0.26, "HSE06": -0.12, "DD-PBE0": 0.19, "HISS": 0.2, "HSE06, relaxed": -0.1}, "level_(+1/−1)_between_the_lowest_forms,_with_H⁻_alone_at_−1,_from_the_conduction_edge_eV": {"r²SCAN": 1.33, "HSE06": 1.2, "DD-PBE0": 0.89, "HISS": 0.91, "HSE06, relaxed": 1.17}, "that_level_with_the_lower_of_H⁻_and_a_hydroxyl_beside_two_trapped_electrons_eV": {"r²SCAN": 1.19, "HSE06": 0.98, "DD-PBE0": 0.67, "HISS": 0.71, "HSE06, relaxed": 0.94}, "methods_agree_on_that_one's_sign": true, "note_on_it": "In r²SCAN it rests on a shallow trap, whose electrons the band may take in a larger cell.", "diffusivity": {"100 °C": {"log10_of_D_in_cm²/s": {"r²SCAN": -17.5, "HSE06": -17.5, "DD-PBE0": -17.5, "HISS": -18.4, "HSE06, relaxed": -17.5}, "range_in_decades": 0.9, "log10_of_D_at_the_edge": "the same", "proton's_over_deuteron's_in_r²SCAN": 1.2}, "200 °C": {"log10_of_D_in_cm²/s": {"r²SCAN": -14.0, "HSE06": -14.0, "DD-PBE0": -14.0, "HISS": -14.6, "HSE06, relaxed": -14.0}, "range_in_decades": 0.6, "log10_of_D_at_the_edge": "the same", "proton's_over_deuteron's_in_r²SCAN": 1.2}, "300 °C": {"log10_of_D_in_cm²/s": {"r²SCAN": -11.7, "HSE06": -11.7, "DD-PBE0": -11.7, "HISS": -12.2, "HSE06, relaxed": -11.7}, "range_in_decades": 0.5, "log10_of_D_at_the_edge": "the same", "proton's_over_deuteron's_in_r²SCAN": 1.2}, "400 °C": {"log10_of_D_in_cm²/s": {"r²SCAN": -10.1, "HSE06": -10.1, "DD-PBE0": -10.1, "HISS": -10.5, "HSE06, relaxed": -10.1}, "range_in_decades": 0.4, "log10_of_D_at_the_edge": "the same", "proton's_over_deuteron's_in_r²SCAN": 1.2}}, "Arrhenius_fit_of_D": {"activation_energy_eV": {"r²SCAN": 1.25, "HSE06": 1.24, "DD-PBE0": 1.24, "HISS": 1.32, "HSE06, relaxed": 1.24}, "log10_of_D0_in_cm²/s": {"r²SCAN": -0.7, "HSE06": -0.8, "DD-PBE0": -0.8, "HISS": -0.6, "HSE06, relaxed": -0.8}}, "notes": ["The defect was undone at 91 minima of charge +1, and the film gained under 0.05 eV at each."], "run_times": ["rough r²SCAN relaxations of a search, in our DFT code, 15 runs (153 atoms): 23 to 169 s each on 8 vCPUs (AMD EPYC, Intel Xeon).", "rough r²SCAN searches for saddles, from guesses or nudged elastic bands, with their descents, in our DFT code, 120 runs (154 atoms): 26 to 138 s each on one H200.", "rough r²SCAN relaxations of a search, in our DFT code, 82 runs (153 atoms): 7 to 19 s each on one H200.", "rough r²SCAN nudged elastic bands with twice the images, and their saddles and descents, in our DFT code (154 atoms): 44 s on one H200.", "rough r²SCAN searches for saddles, from guesses or nudged elastic bands, with their descents, in our DFT code, 15 runs (154 atoms): 55 to 1,954 s each on 8 vCPUs (AMD EPYC, Intel Xeon).", "rough r²SCAN nudged elastic bands with twice the images, and their saddles and descents, in our DFT code (154 atoms): 675 s on 8 vCPUs (AMD EPYC).", "r²SCAN relaxation and single point, in our DFT code, 5 runs (154 atoms): 11 to 19 s each on one H200.", "single points in HSE06, DD-PBE0, HISS, with the search for lower states, in our DFT code, 17 runs (154 atoms): 35 to 63 s each on one H200.", "HSE06 relaxation and single point, in our DFT code, 5 runs (154 atoms): 22 to 28 s each on one H200.", "the whole cell's rough r²SCAN force constants, by finite differences, in our DFT code, 17 runs (154 atoms): 99 to 153 s each on one H200.", "r²SCAN saddle search and single point, in our DFT code, 12 runs (154 atoms): 12 to 22 s each on one H200.", "HSE06 saddle search and single point, in our DFT code, 12 runs (154 atoms): 24 to 38 s each on one H200.", "the molecule H₂ in each method, in our DFT code (2 atoms): 55 s on one H200.", "r²SCAN saddle search and single point, in our DFT code, 7 runs (154 atoms): 186 to 570 s each on 8 vCPUs (AMD EPYC, Intel Xeon).", "single points in HSE06, DD-PBE0, HISS, with the search for lower states, in our DFT code, 7 runs (154 atoms): 35 to 51 s each on one H100.", "HSE06 saddle search and single point, in our DFT code, 7 runs (154 atoms): 28 to 35 s each on one H100.", "the whole cell's rough r²SCAN force constants, by finite differences, in our DFT code, 7 runs (154 atoms): 123 to 151 s each on one H100."]}